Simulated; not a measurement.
{"formula": "K3HoV2O8", "space_group": "P-3m1", "property": "Seebeck coefficient against doping and temperature", "of": {"carriers": "electrons"}, "method": {"name": "Boltzmann equation at a constant relaxation time, on r²SCAN's bands with spin–orbit coupling", "program": "VASP 6.6.1 and BoltzTraP2 26.3.1", "known_error": "In our only tests with gaps over 1 eV in r²SCAN, on three oxides and TiCoSb, whose gaps reach 2.2 eV, it fell short of all 14 measured coefficients, typically by a third."}, "notes": ["The bands are VASP's, with its own PAW files, since our DFT code can't give spin–orbit coupling with the PAW files that we made to hold 4f in the core. So their gap without the coupling can differ from the ground state's.", "BoltzTraP2 interpolated the bands from 96 k-points that symmetry leaves distinct, and misses further points near the edges by about 3 meV.", "Each mass is that of one parabolic band with as many electrons and the same conductivity or Seebeck coefficient.", "The values without an axis are for grains of all orientations side by side.", "While one sign of carrier conducts, the coefficient depends on how the relaxation time changes with energy, and not on its length. The second set of values has scattering in proportion to the density of states, which in doped crystals missed measurements by more, nearly always falling short, and sometimes had the wrong sign.", "Doping only moves the Fermi level in the static crystal's bands, which is crude at 10²¹ per cm³. Phonon drag and polarons are left out, and whether the crystal can be so doped or so heated isn't calculated.", "The remaining notes are on the crystal's structure and ground state.", "Ho is calculated as trivalent, with its 4f electrons held in the core, so their moment and levels are left out. Its PAW file is pslibrary's, regenerated with an added f projector that was set by agreement with VASP.", "The gap in r²SCAN is usually too narrow, but the 4f levels that are left out, above all Pr's and Tb's, can really lie inside a wide gap, and make the real one narrower still."], "caution": "Some of these results are doubtful; see the notes after them.", "values": {"net_doping_per_cm3": [1e+18, 1e+19, 1e+20, 1e+21], "seebeck_coefficient_microvolt_per_K": {"300 K": [-604, -408, -224, -84], "600 K": [-716, -518, -323, -147], "900 K": [-769, -571, -374, -185]}, "seebeck_coefficient_with_scattering_by_density_of_states_microvolt_per_K": {"300 K": [-509, -313, -138, -31], "600 K": [-627, -429, -237, -76], "900 K": [-693, -495, -299, -118]}, "seebeck_coefficient_by_axis_microvolt_per_K": {"a": {"300 K": [-609, -412, -229, -89], "600 K": [-722, -524, -329, -152], "900 K": [-774, -575, -378, -188]}, "c": {"300 K": [-580, -384, -197, -43], "600 K": [-674, -476, -280, -106], "900 K": [-733, -535, -338, -154]}}, "conductivity_over_relaxation_time_1e18_per_ohm_m_s": {"300 K": [0.015, 0.15, 1.5, 12], "600 K": [0.012, 0.12, 1.2, 9.8], "900 K": [0.009, 0.09, 0.89, 7.9]}, "conductivity_over_relaxation_time_by_axis_1e18_per_ohm_m_s": {"a": {"300 K": [0.019, 0.19, 1.8, 16], "600 K": [0.015, 0.15, 1.5, 13], "900 K": [0.012, 0.12, 1.2, 11]}, "c": {"300 K": [0.0078, 0.077, 0.71, 3.8], "600 K": [0.0046, 0.045, 0.43, 2.9], "900 K": [0.0029, 0.029, 0.28, 2.2]}}, "fermi_level_above_the_conduction_band_bottom_eV": {"300 K": [-0.11, -0.05, 0.02, 0.13], "600 K": [-0.29, -0.17, -0.05, 0.1], "900 K": [-0.51, -0.33, -0.15, 0.05]}, "conductivity_mass_in_electron_masses": {"300 K": [1.9, 1.9, 1.9, 2.4], "600 K": [2.4, 2.4, 2.4, 2.9], "900 K": [3.1, 3.1, 3.2, 3.6]}, "seebeck_mass_in_electron_masses": {"300 K": [2.4, 2.4, 2.5, 2.9], "600 K": [2.8, 2.8, 2.8, 3.0], "900 K": [2.8, 2.8, 2.8, 2.8]}, "highest_power_factor_over_relaxation_time_1e10_W_per_m_K2_s": {"300 K": 9.4, "600 K": 21, "900 K": 27}, "doping_at_that_power_factor_per_cm3": {"300 K": 4e+20, "600 K": 8e+20, "900 K": 1e+21}, "seebeck_coefficient_at_that_power_factor_microvolt_per_K": {"300 K": -130, "600 K": -160, "900 K": -185}, "gap_of_these_bands_eV": 3.77}, "structure": {"cell": {"a": 5.902, "c": 7.51}, "sites": [["K", "1a", 0, 0, 0], ["K", "2d", "1/3", "2/3", 0.3182], ["Ho", "1b", 0, 0, 0.5], ["V", "2d", "1/3", "2/3", 0.7599], ["O", "2d", "1/3", "2/3", 0.9789], ["O", "6i", 0.1746, 0.8254, 0.6779]], "relaxed_in": "r²SCAN", "starting_structure": "a calculated one from the Open Quantum Materials Database"}, "ground_state": {"method": "r²SCAN", "program": "our DFT code", "energy_above_hull_meV_per_atom": 0, "magnetic_order_without_4f_moments": "none"}, "notes_on_the_results": {"notes": ["The bands have a gap of 3.77 eV, against a gap of 3.79 eV without spin–orbit coupling. The 4f electrons of Ho are held in the core. That leaves out their moments, which would scatter the carriers, and their levels, which may lie in the gap and trap them.", "Within 0.3 eV of their bottom, the conduction bands have minima at Γ (one valley) and at Γ (one valley, 0.04 eV higher).", "The highest power factor is sought among the dopings of 10¹⁷ to 10²¹ per cm³ that give the coefficient the carriers' own sign, and leave the Fermi level within 0.5 eV of the gap. At 900 K it is still rising at one of those limits."]}, "run_times": {"this_property": ["VASP, r²SCAN single point, 2 runs (14 atoms): 87 s (18 k-points, light settings) and 4.2 min (100 k-points) on 4 vCPUs (AMD EPYC).", "VASP, r²SCAN single point with band energies (14 atoms, 48 k-points, bands at 64 k-points): 12 min on 4 vCPUs (AMD EPYC).", "VASP, r²SCAN+SOC single point with band energies, 2 runs (14 atoms, 48 k-points): 14 min (bands at 31 k-points) and 32 min (bands at 105 k-points) on 16 vCPUs (AMD EPYC).", "BoltzTraP2, band interpolation and Boltzmann transport (14 atoms, 13 bands, 96 irreducible k-points): 6 s on 4 vCPUs (AMD EPYC).", "BoltzTraP2, band interpolation and search for valleys (14 atoms, 13 bands, 96 irreducible k-points): 2 s on 4 vCPUs (AMD EPYC).", "Together these used 13 vCPU-hours."]}}